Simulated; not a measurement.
{"formula": "RhSi", "space_group": "P2_1/c", "property": "formation and cohesive energy", "units": {"formation energy": "eV per atom", "cohesive energy": "eV per atom"}, "notes": ["The measured volume is a single paper's, mostly at room temperature, and other papers' can differ from it by 1 or 2%.", "These energies are for 0 K, without zero-point motion, and without spin–orbit coupling unless their method names it.", "The starting structure is a measured one from the Crystallography Open Database, with 8 atoms in the primitive cell.", "A method without structure_from relaxed the crystal itself. Its time sums all of its runs on this crystal, with any search of magnetic orders. A method with structure_from starts from that ground state, whose runs its time leaves out, and so does one with relaxed_again_from, which then relaxes the crystal by its own method. Runs on elements and free atoms, which many crystals share, are mostly left out too. Machines differ, so like runs' times can differ severalfold. K-points are counted before symmetry."], "calculated": {"learned potentials": [{"method": "MACE-MPA-0 (a learned potential that was trained on PBE), at its own relaxed structure and not DFT's", "program": "UPET 0.3.1; MACE 0.3.16; ASE 3.30", "values": {"formation energy": -0.809}, "vCPU_hours": 0.33, "longest_run": "The learned potentials MACE-MPA-0, PET-MAD, PET-OMat and PET-OMATPES, relaxation in each (18 atoms): 42 s on 4 vCPUs (AMD EPYC)", "time_is_shared_with": ["PET-MAD", "PET-OMATPES", "PET-OMat"]}, {"method": "PET-MAD (a learned potential that was trained on r²SCAN), at its own relaxed structure and not DFT's", "program": "UPET 0.3.1; MACE 0.3.16; ASE 3.30", "values": {"formation energy": -0.821}, "vCPU_hours": 0.33, "longest_run": "The learned potentials MACE-MPA-0, PET-MAD, PET-OMat and PET-OMATPES, relaxation in each (18 atoms): 42 s on 4 vCPUs (AMD EPYC)", "time_is_shared_with": ["PET-OMATPES", "PET-OMat", "MACE-MPA-0"]}, {"method": "PET-OMat (a learned potential that was trained on PBE), at its own relaxed structure and not DFT's", "program": "UPET 0.3.1; MACE 0.3.16; ASE 3.30", "values": {"formation energy": -0.799}, "vCPU_hours": 0.33, "longest_run": "The learned potentials MACE-MPA-0, PET-MAD, PET-OMat and PET-OMATPES, relaxation in each (18 atoms): 42 s on 4 vCPUs (AMD EPYC)", "time_is_shared_with": ["PET-MAD", "PET-OMATPES", "MACE-MPA-0"]}, {"method": "PET-OMATPES (a learned potential that was trained on r²SCAN), at its own relaxed structure and not DFT's", "program": "UPET 0.3.1; MACE 0.3.16; ASE 3.30", "values": {"formation energy": -0.798}, "vCPU_hours": 0.33, "longest_run": "The learned potentials MACE-MPA-0, PET-MAD, PET-OMat and PET-OMATPES, relaxation in each (18 atoms): 42 s on 4 vCPUs (AMD EPYC)", "time_is_shared_with": ["PET-MAD", "PET-OMat", "MACE-MPA-0"]}], "the local density approximation": [{"method": "LDA", "program": "our DFT code", "notes": ["Its PAW files were made for PBE, and in tests two programs' LDA formation energies typically differed by 0.01 eV per atom, and by 0.02 in oxides."], "values": {"formation energy": -0.888}, "volume_above_measured_percent": -2.1, "vCPU_hours": 0.21, "longest_run": "Our DFT code, LDA single point with band energies (8 atoms, 420 k-points, bands at 2,099 k-points): 17 s on 16 vCPUs (AMD EPYC)"}], "GGAs": [{"method": "AM05", "program": "VASP 6.6.1", "values": {"formation energy": -0.931}, "volume_above_measured_percent": -1.6}, {"method": "BLYP", "program": "our DFT code", "values": {"formation energy": -0.561}, "volume_above_measured_percent": 10.8, "vCPU_hours": 0.3, "longest_run": "Our DFT code, BLYP single point with band energies (8 atoms, 420 k-points, bands at 920 k-points): 22 s on 16 vCPUs (AMD EPYC)"}, {"method": "PBE", "program": "VASP 6.6.1", "values": {"formation energy": -0.801}, "volume_above_measured_percent": 3.1}, {"method": "PBE", "program": "our DFT code", "values": {"formation energy": -0.803}, "volume_above_measured_percent": 3.0, "vCPU_hours": 0.26, "longest_run": "Our DFT code, PBE single point with band energies (8 atoms, 420 k-points, bands at 1,909 k-points): 25 s on 16 vCPUs (Intel Xeon)"}, {"method": "PBEsol", "program": "our DFT code", "values": {"formation energy": -0.892}, "volume_above_measured_percent": -0.5, "vCPU_hours": 0.44, "longest_run": "Our DFT code, PBEsol single point with band energies (8 atoms, 420 k-points, bands at 1,983 k-points): 66 s on 16 vCPUs (Intel Xeon)"}, {"method": "PBEsol", "program": "VASP 6.6.1", "values": {"formation energy": -0.891}, "volume_above_measured_percent": -0.5}, {"method": "revPBE", "program": "our DFT code", "values": {"formation energy": -0.785}, "volume_above_measured_percent": 4.2, "vCPU_hours": 0.21, "longest_run": "Our DFT code, revPBE single point with band energies (8 atoms, 420 k-points, bands at 1,856 k-points): 14 s on 16 vCPUs (AMD EPYC)"}, {"method": "RPBE", "program": "our DFT code", "values": {"formation energy": -0.777}, "volume_above_measured_percent": 4.7, "vCPU_hours": 0.43, "longest_run": "Our DFT code, RPBE single point with band energies (8 atoms, 420 k-points, bands at 1,856 k-points): 63 s on 16 vCPUs (Intel Xeon)"}], "GGAs with dispersion forces": [{"method": "BEEF-vdW", "program": "VASP 6.6.1", "values": {"formation energy": -0.762}, "volume_above_measured_percent": 3.2}, {"method": "optB86b-vdW", "program": "VASP 6.6.1", "values": {"formation energy": -0.779}, "volume_above_measured_percent": 2.0}, {"method": "optB88-vdW", "program": "VASP 6.6.1", "values": {"formation energy": -0.684}, "volume_above_measured_percent": 4.8}, {"method": "PBE+D3", "program": "our DFT code", "values": {"formation energy": -0.896}, "volume_above_measured_percent": -1.0, "vCPU_hours": 0.21, "longest_run": "Our DFT code, PBE+D3 single point with band energies (8 atoms, 420 k-points, bands at 1,983 k-points): 16 s on 16 vCPUs (AMD EPYC)"}, {"method": "rev-vdW-DF2", "program": "VASP 6.6.1", "values": {"formation energy": -0.778}, "volume_above_measured_percent": 2.3}, {"method": "revPBE+D3", "program": "our DFT code", "values": {"formation energy": -0.973}, "volume_above_measured_percent": -3.5, "vCPU_hours": 0.21, "longest_run": "Our DFT code, revPBE+D3 single point with band energies (8 atoms, 440 k-points, bands at 2,060 k-points): 18 s on 16 vCPUs (Intel Xeon)"}, {"method": "rVV10", "program": "VASP 6.6.1", "values": {"formation energy": -0.661}, "volume_above_measured_percent": 6.1}, {"method": "vdW-DF-cx", "program": "VASP 6.6.1", "values": {"formation energy": -0.83}, "volume_above_measured_percent": 0.5}, {"method": "vdW-DF2", "program": "VASP 6.6.1", "values": {"formation energy": -0.456}, "volume_above_measured_percent": 14.3}, {"method": "vdW-DF3-opt2", "program": "VASP 6.6.1", "values": {"formation energy": -0.785}, "volume_above_measured_percent": 2.0}, {"method": "BEEF-vdW, with its ensemble's spread", "program": "VASP 6.6.1", "relaxed_again_from": "r²SCAN", "uncertainty_of_the_calculation": {"formation energy": 0.2}, "values": {"formation energy": -0.762}}], "meta-GGAs": [{"method": "LAK", "program": "VASP 6.6.1", "values": {"formation energy": -0.735}, "volume_above_measured_percent": 3.5}, {"method": "MS2", "program": "VASP 6.6.1", "values": {"formation energy": -0.716}, "volume_above_measured_percent": -0.6}, {"method": "OFR2", "program": "VASP 6.6.1", "notes": ["In our tests this functional took one or more elements, which it isn't run on, to energies that seem too low by over 0.1 eV per atom. A compound could do the same."], "values": {"formation energy": -0.772}, "volume_above_measured_percent": 0.9}, {"method": "revTPSS", "program": "VASP 6.6.1", "notes": ["In our tests this functional took one or more elements, which it isn't run on, to energies that seem too low by over 0.1 eV per atom. A compound could do the same."], "values": {"formation energy": -0.911}, "volume_above_measured_percent": -1.4}, {"method": "r²SCAN", "program": "our DFT code", "values": {"formation energy": -0.822, "cohesive energy": 5.88}, "volume_above_measured_percent": 1.1, "vCPU_hours": 0.36, "longest_run": "Our DFT code, r²SCAN single point with band energies (8 atoms, 420 k-points, bands at 1,982 k-points): 32 s on 16 vCPUs (AMD EPYC)"}, {"method": "r²SCAN", "program": "VASP 6.6.1", "values": {"formation energy": -0.816, "cohesive energy": 5.86}, "volume_above_measured_percent": 1.2}, {"method": "r²SCAN", "program": "ABINIT 10.8.3", "values": {"formation energy": -0.817}, "volume_above_measured_percent": 1.4}, {"method": "r²SCAN+D3", "program": "our DFT code", "values": {"formation energy": -0.865}, "volume_above_measured_percent": -0.8, "vCPU_hours": 0.3, "longest_run": "Our DFT code, r²SCAN+D3 relaxation (8 atoms, 350 k-points, 6 steps): 18 s on 16 vCPUs (Intel Xeon)"}, {"method": "r²SCAN+D4", "program": "our DFT code", "values": {"formation energy": -0.852}, "volume_above_measured_percent": -0.2, "vCPU_hours": 0.4, "longest_run": "Our DFT code, r²SCAN+D4 single point with band energies (8 atoms, 420 k-points, bands at 1,966 k-points): 39 s on 16 vCPUs (AMD EPYC)"}, {"method": "r²SCAN+rVV10", "program": "our DFT code", "values": {"formation energy": -0.831, "cohesive energy": 6.15}, "volume_above_measured_percent": 0.2, "vCPU_hours": 0.52, "longest_run": "Our DFT code, r²SCAN+rVV10 single point with band energies (8 atoms, 420 k-points, bands at 1,982 k-points): 38 s on 16 vCPUs (AMD EPYC)"}, {"method": "r²SCAN-L", "program": "VASP 6.6.1", "notes": ["In our tests this functional took one or more elements, which it isn't run on, to energies that seem too low by over 0.1 eV per atom. A compound could do the same."], "values": {"formation energy": -0.677}, "volume_above_measured_percent": 3.6}, {"method": "SCAN", "program": "VASP 6.6.1", "values": {"formation energy": -0.905}, "volume_above_measured_percent": -1.2}], "hybrid functionals": [{"method": "B3LYP", "program": "our DFT code", "values": {"formation energy": -0.783}, "volume_above_measured_percent": 5.7, "vCPU_hours": 2.7, "longest_run": "Our DFT code, B3LYP single point (8 atoms, 126 k-points, spin-polarised): 2.6 min on 16 vCPUs (AMD EPYC)"}, {"method": "HSE06", "program": "our DFT code", "values": {"formation energy": -1.027}, "volume_above_measured_percent": -0.7, "vCPU_hours": 3.0, "longest_run": "Our DFT code, HSE06 single point (8 atoms, 126 k-points, spin-polarised): 4.2 min on 16 vCPUs (Intel Xeon)"}, {"method": "HSE06", "program": "VASP 6.6.1", "values": {"formation energy": -1.003}, "volume_above_measured_percent": -0.7, "notes_on_the_results": {"notes": ["Its formation energy is from fcc Rh (space group Fm-3m, ferromagnetic in the lowest state that our search found in HSE06, unlike the real metal) and Si (space group Fd-3m)."]}}, {"method": "HSE06+D3", "program": "our DFT code", "values": {"formation energy": -1.14}, "volume_above_measured_percent": -5.2, "vCPU_hours": 3.0, "longest_run": "Our DFT code, HSE06+D3 relaxation (8 atoms, 126 k-points, 7 steps): 6.0 min on 16 vCPUs (Intel Xeon)"}, {"method": "HSEsol", "program": "our DFT code", "values": {"formation energy": -1.078}, "volume_above_measured_percent": -2.7, "vCPU_hours": 3.9, "longest_run": "Our DFT code, HSEsol relaxation (8 atoms, 126 k-points, 6 steps): 5.5 min on 16 vCPUs (Intel Xeon)"}, {"method": "PBE0", "program": "our DFT code", "values": {"formation energy": -1.068}, "volume_above_measured_percent": -0.9, "vCPU_hours": 2.0, "longest_run": "Our DFT code, PBE0 single point (8 atoms, 126 k-points, spin-polarised): 4.0 min on 16 vCPUs (Intel Xeon)"}, {"method": "r²SCAN0", "program": "our DFT code", "values": {"formation energy": -1.117}, "volume_above_measured_percent": -2.2, "vCPU_hours": 1.9, "longest_run": "Our DFT code, r²SCAN0 single point (8 atoms, 126 k-points, spin-polarised): 2.0 min on 16 vCPUs (Intel Xeon)"}, {"method": "r²SCANh", "program": "our DFT code", "values": {"formation energy": -0.941}, "volume_above_measured_percent": -0.3, "vCPU_hours": 1.9, "longest_run": "Our DFT code, r²SCANh relaxation (8 atoms, 126 k-points, 6 steps): 3.0 min on 16 vCPUs (AMD EPYC)"}], "the RPA": [{"method": "RPA", "program": "VASP 6.6.1", "structure_from": "r²SCAN", "uncertainty_of_the_calculation": {"formation energy": 0.03, "cohesive energy": 0.14}, "notes": ["The RPA's orbitals, r²SCAN's and not PBEsol's, were chosen here partly because they matched measured energies and volumes slightly better, in tests that may have included this crystal."], "values": {"formation energy": -0.75, "cohesive energy": 5.81}}]}, "without_a_value": [{"methods": ["AFQMC on cohesion, on r²SCAN in our DFT code"], "why": "Our set-up doesn't run it: As it's set up here, AFQMC walks closed shells at one k-point, so it takes only an insulator without moments, and this crystal isn't one."}, {"methods": ["diffusion Monte Carlo on cohesion, on r²SCAN in our DFT code"], "why": "Our set-up doesn't run it: As it's set up here, diffusion Monte Carlo takes only an insulator without moments, and this crystal isn't one."}]}